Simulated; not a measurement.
{"formula": "LiBeN2H5F4", "space_group": "Pna2_1", "property": "point defect", "of": {"defect": "Cl on F's site", "site": ["F", "4a", 0.195, 0.8868, 0.8003]}, "method": {"name": "HSE06 supercell at one k-point, with the atoms held where r²SCAN left them after a search in PBEsol, and corrected for its size", "program": "VASP 6.6.1, with our DFT code for the band gap and the permittivities, and pydefect 0.10.1 for the correction", "known_error": "This sort of defect wasn't checked systematically, but donors' levels deeper than 0.1 eV were 0.3 eV from measured ones on average, and anion vacancies' 0.5 eV; it binds localised holes less deeply than our study in r²SCAN, by up to 2 eV in the widest gaps."}, "notes": ["An electron that might trap itself beside it wasn't sought. Only the nearest neighbours are listed, so longer bonds may be left out.", "The remaining notes are on the crystal's structure and ground state.", "The gap in r²SCAN is typically 20 to 30% too narrow, by our tests."], "caution": "Some of these results are doubtful; see the notes after them.", "structure": {"cell": {"a": 9.789, "b": 8.807, "c": 5.046}, "sites": [["Li", "4a", 0.1817, 0.0635, 0], ["Be", "4a", 0.158, 0.8712, 0.4995], ["N", "4a", 0.0222, 0.5868, 0.9861], ["N", "4a", 0.0562, 0.275, 0.4916], ["H", "4a", 0.0099, 0.5397, 0.8009], ["H", "4a", 0.0265, 0.1986, 0.349], ["H", "4a", 0.0463, 0.2265, 0.6766], ["H", "4a", 0.122, 0.6174, 0.0039], ["H", "4a", 0.1575, 0.3009, 0.4593], ["F", "4a", -0.0025, 0.8587, 0.4821], ["F", "4a", 0.195, 0.8868, 0.8003], ["F", "4a", 0.2029, 0.015, 0.3496], ["F", "4a", 0.2215, 0.7274, 0.3803]], "relaxed_in": "r²SCAN", "starting_structure": "a measured one from the Crystallography Open Database"}, "values": {"host_band_gap_eV": 7.53, "stable_charges": [1, 0], "transition_levels": [{"charges": "+1/0", "above_valence_band_eV": 1.17, "below_conduction_band_eV": 6.36}]}, "ground_state": {"method": "r²SCAN", "program": "our DFT code", "energy_above_hull_meV_per_atom": 107, "magnetic_order": "none"}, "notes_on_the_results": {"notes": ["Charges from +2 to −2 were calculated, in a supercell of 104 atoms whose images lie 10.1 Å apart. There, at one mean-value k-point, away from Γ, VASP relaxed 17 defect structures with PBEsol, and then, with r²SCAN, the best at each charge that the defect held. A relaxation stops, often at its first step in the second functional, once it is predicted to gain under 4 meV more in the first or 8 meV in the second, and that gain is counted. One that runs out of steps may have up to 50 meV left. The size correction (after Kumagai and Oba) uses a static permittivity of 4.6 to 6.0 by axis. Of three sites it is on the one that is lowest at a charge of 0, by 0.14 and 0.15 eV in PBEsol. Its other charges were started only there, and on another site its levels may differ. Of the four sites that F has, only three were calculated.", "VASP then ran HSE06 on two of the defect's structures and on the perfect cell, with the atoms held. Those are the states that were stable in r²SCAN or might become so, and the hybrid hasn't tested any other charge. The valence-band top is the perfect cell's highest level, moved by r²SCAN's step from its k-point to the true top, and the gap of 7.5 eV is HSE06's by our DFT code.", "As the Fermi level rises through the gap, the defect's charge goes from +1 to 0. (+1/0) lies 1.17 eV above the valence-band top and 6.36 eV below the conduction-band bottom. No negative state was found to be stable in the gap.", "Counting from the valence-band top, the study from r²SCAN's energies, in the same gap, has (+1/0) at 2.27 eV. That study's energy at a charge of +1 isn't plain r²SCAN's, whose self-interaction tends to spread a carrier. The trapped hole's energy is taken from its orbital, as calculated in the same structure without that carrier.", "At a charge of 0, it has 1 Be at 2.08 Å, 2 H at 2.09 to 2.31 Å and 1 Li at 2.25 Å, where F had 1 Be at 1.57 Å, 2 H at 1.82 to 2.31 Å and 1 Li at 1.86 Å. At a charge of +1, with one unpaired electron and 88% of the atoms' spin on one N, it has 1 Be at 2.08 Å, 2 H at 2.11 to 2.20 Å and 1 Li at 2.29 Å, where F had 1 Be at 1.57 Å, 2 H at 1.82 to 2.31 Å and 1 Li at 1.86 Å, and lies 0.3 Å off the site, and 3 H atoms have moved 0.8 to 1.1 Å off their sites.", "With self-interaction taken out, the study in r²SCAN traps a hole 2.27 eV from the valence-band top, at a charge of +1. Methods can differ by half an eV or more on such a carrier, even on one structure.", "HSE06 often makes so wide a gap too narrow, by a few tenths of an eV or, in the widest, by over 2 eV, so levels may lie further from one edge or both than is given, and one just inside the true gap may be missed."]}, "run_times": {"this_property": ["Our DFT code, r²SCAN single point (52 atoms, 24 k-points): 36 s on 4 vCPUs (Intel Xeon).", "Our DFT code, r²SCAN single point (52 atoms, 90 k-points): 9 s on 16 vCPUs (AMD EPYC).", "Our DFT code, HSE06 single point with band energies (52 atoms, 18 k-points, bands at 1 k-point): 1.9 min on 16 vCPUs (AMD EPYC).", "Our DFT code, r²SCAN single point with band energies (52 atoms, 54 k-points, bands at 4 k-points): 16 s on 16 vCPUs (AMD EPYC).", "Our DFT code, r²SCAN DFPT Γ-point phonons, permittivity and Born charges with their ground state (52 atoms, 24 k-points, further k-points of its own for the field's response): 70 s on 16 vCPUs (AMD EPYC).", "pydefect, finite-size charge corrections, 25 runs: 2 to 4 s each on 4 vCPUs, summing to 61 s.", "Its runs, timed or not, include those on the perfect crystal, and the semilocal search for the defect's structures."]}}